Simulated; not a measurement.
{"formula": "LiBaAs", "space_group": "P-6m2", "property": "point defect", "of": {"defect": "La on Ba's site"}, "method": {"name": "r²SCAN+rVV10 supercell at one k-point, searched from several starting structures in PBEsol, corrected for its size, and set against HSE06's band edges", "program": "VASP 6.6.1, with our DFT code for the band edges and the permittivity, and pydefect 0.10.1 for the correction"}, "notes": ["Charges from +1 to −3 were calculated, in a supercell of 48 atoms whose images lie 11.9 Å apart. There, at one mean-value k-point, away from Γ, VASP relaxed 16 defect structures with PBEsol, and then, with r²SCAN+rVV10, the best at each charge that the defect held. A relaxation stops, often at its first step in the second functional, once it is predicted to gain under 4 meV more in the first or 8 meV in the second, and that gain is counted. One that runs out of steps may have up to 50 meV left. The size correction (after Kumagai and Oba) uses a static permittivity of 14 to 31 by axis.", "Where La has a partly filled d or f shell, its levels are less sure, since r²SCAN misplaces such a shell.", "Only the nearest neighbours are listed, so longer bonds may be left out.", "The remaining notes are on the crystal's structure and ground state.", "A real form can lie above another if it is made at high pressure or temperature. DFT can also misrank two forms, as r²SCAN puts rutile above anatase, and hcp Co above bcc."], "caution": "Some of these results are doubtful; see the notes after them.", "structure": {"cell": {"a": 4.506, "c": 4.571}, "sites": [["Li", "1a", 0, 0, 0], ["Ba", "1d", "1/3", "2/3", 0.5], ["As", "1e", "2/3", "1/3", 0]], "relaxed_in": "r²SCAN+rVV10", "starting_structure": "a calculated one from the Materials Project"}, "values": {"host_band_gap_eV": 1.22, "stable_charges": [1, 0], "transition_levels": [{"charges": "+1/0", "above_valence_band_eV": null, "below_conduction_band_eV": null}], "formation_energy_with_fermi_level_at_valence_band_top_eV": {"+1": -0.59, "0": null, "-1": 1.81, "-2": 3.35}, "formation_energy_with_fermi_level_in_mid_gap_eV": 0.02, "growth_for_these_energies": {"favours_the_defect": "most", "chemical_potentials_from_elements_at_0_K_eV": {"La": -0.51, "Ba": -0.12}, "in_equilibrium_with": ["solid Li₄BaAs₂ from OQMD", "solid Ba₅As₃ from the Materials Project", "solid Ba₃LaAs₃ from our own calculations"]}, "unpaired_electrons": {"+1": 0, "0": 1}}, "ground_state": {"method": "r²SCAN+rVV10", "program": "our DFT code", "energy_above_hull_meV_per_atom": 44, "magnetic_order": "none"}, "notes_on_the_results": {"notes": ["Aligned by the mean electrostatic potential, HSE06's valence-band top lies 0.24 eV below r²SCAN+rVV10's, and its conduction-band bottom 0.09 eV above r²SCAN+rVV10's, whose gap is 0.89 eV with the supercell's settings. Unless it is said below, a deep level stays put while those edges move, so its depth changes by that edge's shift.", "It isn't known whether the defect can turn negative.", "At a charge of +1, it has 6 As at 3.28 Å, 6 Li at 3.44 Å and 8 Ba at 4.53 Å, where Ba had 6 Li at 3.46 Å, 6 As at 3.46 Å and 8 Ba at 4.51 to 4.57 Å. At a charge of 0, with one unpaired electron and 40% of the atoms' spin on one La, it has 6 Li at 3.26 to 3.50 Å, 6 As at 3.31 to 3.41 Å and 8 Ba at 4.38 to 4.61 Å, where Ba had 6 Li at 3.46 Å, 6 As at 3.46 Å and 8 Ba at 4.51 to 4.57 Å.", "At a charge of 0 the electron settles on La, whose empty 4f levels r²SCAN puts too low, so that charge's energy and levels aren't settled.", "These numbers aren't settled, and are only for information. With the Fermi level at the valence-band top, the formation energy came out at 0.51 eV at a charge of 0. Counted from the valence-band top, the runs put the level (+1/0) at 1.11 eV.", "With the Fermi level at the valence-band top, the formation energy is 6.45 eV at a charge of −3. By these runs that charge is never stable, and in a larger cell the defect may not keep it.", "With the Fermi level less than 0.59 eV above the valence-band top its energy is below zero, so it would form until it had pushed the Fermi level back.", "The remaining notes are on the crystal's structure and ground state.", "The crystal lies 44 meV per atom above another structure of this formula, one built by analogy with a form of LiBaP, in space group P6_3/mmc.", "At its size, the gap in r²SCAN+rVV10 is typically 20 to 40% too narrow, by our tests, and can be under half the real one."], "on_the_method": {"known_error": "Twenty donors' levels were 0.15 eV from measured ones on average, but the seven deeper than 0.1 eV were 0.4 off and the worst 1.4; formation energies were 0.5 eV off for Schottky and Frenkel pairs, nearly all in halides, and a like calculation of neutral oxygen vacancies was 0.8 eV off."}}, "run_times": {"this_property": ["Our DFT code, r²SCAN single point, 2 runs (3 atoms): 7 s (5×5×5 k-mesh) and 7 s (8×8×8 k-mesh) on 4 vCPUs (AMD EPYC).", "Our DFT code, r²SCAN single point with band energies, 2 runs (3 atoms, 7×7×7 k-mesh): 7 s (bands at 3 k-points) and 11 s (bands at 133 k-points) on 4 vCPUs (AMD EPYC).", "Our DFT code, HSE06 single point with band energies (3 atoms, 6×6×6 k-mesh, bands at 1 k-point): 21 s on 16 vCPUs (AMD EPYC).", "Our DFT code, r²SCAN single point with band energies (3 atoms, 7×7×7 k-mesh, bands at 4 k-points): 8 s on 4 vCPUs (Intel Xeon).", "Our DFT code, r²SCAN DFPT Γ-point phonons, permittivity and Born charges with their ground state (3 atoms, 7×7×7 k-mesh, further k-points of its own for the field's response): 59 s on 4 vCPUs (Intel Xeon).", "pydefect, finite-size charge corrections, 24 runs: 2 to 3 s each on 4 vCPUs (AMD EPYC), summing to 49 s.", "Its runs, timed or not, include those on the perfect crystal, and any on an element, but not those behind its hull of competing phases."]}}